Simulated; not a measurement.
{"formula": "Ge5Te4S", "space_group": "Imm2", "property": "piezoelectric response", "method": {"name": "r²SCAN+rVV10, from the Berry phases and stresses of strained cells, the Born charges and the vibrations at Γ, at 0 K, with the response to a field in r²SCAN", "program": "dft", "known_error": "In our tests of r²SCAN on three crystals like wurtzite, d₃₃ was 2 to 20% from the measured one, and a soft crystal's coefficients, or those whose electrons' and atoms' parts largely cancel, can be much further off."}, "notes": ["The values leave out spin–orbit coupling."], "caution": "The crystal's structure or ground state is in some doubt; see the notes after the results.", "values": {"largest_longitudinal_e_C_per_m2": null, "largest_longitudinal_d_pC_per_N": null, "largest_shear_d_pC_per_N": null, "size_of_hydrostatic_d_pC_per_N": null, "largest_longitudinal_g_mV_m_per_N": null, "largest_thickness_coupling_k2_percent": null, "largest_shear_thickness_coupling_k2_percent": null, "largest_clamped_film_e31f_C_per_m2": null, "largest_harvesting_figure_GPa": null, "e_C_per_m2": null, "d_pC_per_N": null}, "structure": {"cell": {"a": 4.07, "b": 29.217, "c": 4.345}, "sites": [["Ge", "2a", 0, 0, 0], ["Ge", "4d", 0, 0.2, 0.0633], ["Ge", "4d", 0, 0.4055, 0.0676], ["Te", "4d", 0, 0.099, 0.1328], ["Te", "4d", 0, 0.3021, 0.1307], ["S", "2b", 0, 0.5, 0.1501]], "relaxed_in": "r²SCAN+rVV10", "starting_structure": "a calculated one from the Alexandria database"}, "ground_state": {"method": "r²SCAN+rVV10", "program": "dft", "energy_above_hull_meV_per_atom": 73, "magnetic_order": "none"}, "notes_on_the_results": {"notes": ["No reliable coefficients were found. A vibration at Γ is imaginary, at 68i cm⁻¹, so in r²SCAN+rVV10 the crystal would distort, unless zero-point motion or heat holds it. The response to a strain is given only at a minimum. That vibration's kinetic energy is 66% Ge, 22% S and 12% Te. Moving the atoms along the vibration at 68i cm⁻¹ would lower the space group to Cm.", "The remaining notes are on the crystal's structure and ground state.", "In r²SCAN+rVV10, a gap as narrow as this crystal's is often half the real one, or less."]}, "run_times": {"this_property": ["r²SCAN+rVV10 finite-difference Γ-point phonons with their ground state (10 atoms, 192 k-points): 5.4 min on 16 vCPUs (AMD EPYC).", "r²SCAN DFPT permittivity and Born charges with their ground state (10 atoms, 192 k-points, 1,152-point k-mesh for the density and further k-points of its own for the field's response): 3.5 min on 16 vCPUs (AMD EPYC).", "Together these used 2.4 vCPU-hours."]}}